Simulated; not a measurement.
{"formula": "ErPO4", "space_group": "I4_1/amd", "property": "the electronic and static permittivities, Born charges and optical vibrations at Γ", "method": {"name": "the dielectric response, starting from the crystal as relaxed in B3LYP", "program": "our DFT code", "run_in": "B3LYP", "as_run": ["Our DFT code calculated the response to a field and the vibrations at Γ by perturbation theory in B3LYP, for the relaxed crystal."], "by_quantity": ["birefringence: B3LYP, of the electrons alone, at long wavelengths; in size", "refractive index: B3LYP, of the electrons alone, at long wavelengths"], "in_general": "Perturbation theory gives the electronic permittivity and, except in most magnets, the Born charges. Where it can't take the ground state's functional, another stands in. Harmonic vibrations give the ions' part. Against measurements, r²SCAN's electronic permittivity was typically 5% off (HSE06's 2%), at worst 31% high or 66% low, and the top frequency 3%. Across 120 crystals, r²SCAN's static permittivity was typically 4% off below 20, and 21% above. Our DFT code gives the electrons' response and force constants. A repeat uses VASP. Our own scripts take slopes where runs give only forces or Berry phases, impose symmetry and sum rules, find the modes, and apply Gonze and Lee's formulas.", "caveats": ["Our PAW files hold the 4f electrons of Er in the core, as those of a trivalent ion, so its 4f moments and levels are left out unless a method treats that shell by name."]}, "notes": ["Our DFT code calculated the response to a field and the vibrations at Γ by perturbation theory in B3LYP, for the relaxed crystal."], "values": {"electronic_permittivity": 3.0, "static_permittivity": 8.7, "refractive_index": 1.731, "birefringence": 0.097, "lowest_optical_vibration_at_Γ_in_cm⁻¹": 132, "highest_vibration_at_Γ_without_the_longitudinal_shift_in_cm⁻¹": 1052, "highest_vibration_at_Γ_with_the_longitudinal_shift_in_cm⁻¹": 1182}, "structure": {"origin_choice": 2, "cell": {"a": 6.898, "c": 6.018}, "sites": [["Er", "4a", 0, 0.75, 0.125], ["P", "4b", 0, 0.25, 0.375], ["O", "16h", 0, 0.0757, 0.2144]], "relaxed_in": "B3LYP", "starting_structure": "a measured one from the Crystallography Open Database"}, "notes_on_the_results": {"notes": ["Electronic permittivity ε∞, with the ions held: 2.88 in the plane of a and b and 3.22 along c, with a mean of 3.00. Well below the gap and above the vibrations, the mean gives a refractive index of 1.731, and the birefringence is 0.097, with the higher index for a field along c.", "Born charges in e, as means over directions: Er +3.88, P +3.72 (principal values +3.40, +3.40 and +4.38), O −1.90 (principal values −2.86, −1.79 and −1.06).", "Static permittivity, with the ions free and the cell held: 8.31 in the plane of a and b and 9.41 along c, with a mean of 8.68. Of the 5.68 that the ions add to the mean, 2.85 comes from the vibration at 191 cm⁻¹ (kinetic energy 47% O, 35% Er and 18% P), 1.68 from that at 257 cm⁻¹ (55% O, 35% Er and 10% P) and 0.52 from that at 979 cm⁻¹ (58% O and 42% P). The polar vibrations' mean frequency, weighted by what each adds and taken over inverse squares, is 232 cm⁻¹.", "Optical vibrations at Γ, without the longitudinal shift, run from 132 to 1052 cm⁻¹, and number 33. The lowest one's kinetic energy is 84% Er, and the highest one's 60% O and 40% P. With the field that a long polar wave brings, the highest frequency in any direction is 1182 cm⁻¹, and that vibration's kinetic energy is 52% O and 48% P."]}, "run_times": {"this_calculation": ["Our DFT code, B3LYP DFPT Γ-point phonons with their ground state (12 atoms, 4×4×4 k-mesh): 5.8 min on 16 vCPUs (Intel Xeon).", "Our DFT code, B3LYP single point (12 atoms, 3×3×3 k-mesh): 11 s on 16 vCPUs (Intel Xeon).", "Our DFT code, B3LYP DFPT permittivity and Born charges with their ground state (12 atoms, 3×3×3 k-mesh): 53 s on 16 vCPUs (Intel Xeon).", "Together these used 1.8 vCPU-hours."]}}